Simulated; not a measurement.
{"material": "amorphous Hf₇₄Sr₂₆ oxide", "family": "amorphous high-κ oxides", "design": {"base": "Hf", "second": "Sr", "second_percent": 26, "third": null, "third_percent": 0, "fourth": null, "fourth_percent": 0, "nitrogen": 0}, "nominal_atomic_percent": {"Hf": 27.01, "O": 63.5, "Sr": 9.49}, "method": "One cell of this glass, which learned potentials quenched from the melt and DFT then relaxed. One cell's values scatter about the glass's. Springs kept the hot anions from pairing. So fast a quench leaves more disorder than a real glass has, and the composition may really crystallise or unmix. VASP then calculated the cells in r²SCAN+rVV10 at one k-point, without spin. A cell counts as relaxed if no force is over 0.15 eV/Å. A learned potential proposes how the ions follow a strain or a field, and directions in which it slides are pinned. That can leave one cell's modulus a fifth too high. The moduli are Voigt's averages, an upper bound. Neighbours are counted within 1.32 times the cation's usual distance to its three nearest anions, and their means are over the cations. The mean bond length averages each kind of bond's median. The formation energy is from the elements' crystals and molecules, whose runs had their own cutoff and k-meshes, with no correction. The electrons' responses are plain r²SCAN's. The spectrum is of independent electrons on a finer mesh, with the empty bands raised by HSE06's shift. Tauc's line is fitted where α is 30,000 to 200,000 per cm, and no gap is given where it ends well below the cells' lowest transitions. The index is at 633 nm, from ε∞ in a finite field, with that spectrum's dispersion.", "check_against_measurements": {"summary": "Against measurements on dense films and bulk glasses of oxides and oxynitrides, this method's mean error, and its root-mean-square error in a change, were: density 1% low and 5% (45 cases); Young's modulus 18% low and 21% (29 cases); index 1% high and 3% (34 cases); dielectric constant κ 3% low and 37% (76 cases); Tauc gap 13% low and 23% (31 cases, and 1 with no value). Over amorphous materials of all sorts, they were 1% high and 2% for 50 bond lengths, and 1% high and 13% for 53 coordination numbers. No formation energy or thermal conductivity was compared.", "properties": {"density": {"bar": "met", "least_change_taken_as_resolved": "12%"}, "Young's modulus": {"bar": "missed, with an error in a change of 21% (23% among films), against a bar of 11% and 64% for predicting no change", "least_change_taken_as_resolved": "26%"}, "refractive index": {"bar": "missed, with an error in a change of 4.1% among films, against a bar of 3.5% and 19% for predicting no change", "least_change_taken_as_resolved": "7%"}, "dielectric constant κ": {"bar": "missed, with an error in a change of 37% (45% among films), against a bar of 15% and 90% for predicting no change", "least_change_taken_as_resolved": "57%"}, "Tauc gap": {"bar": "missed, with an error in a change of 23%, against a bar of 9% and 39% for predicting no change", "least_change_taken_as_resolved": "26%"}, "mean bond length": {"bar": "missed, with an error in a change of 2.7% among films, against a bar of 2% and 22% for predicting no change", "least_change_taken_as_resolved": "4%"}, "mean coordination number": {"bar": "missed, with an error in a change of 13% (15% among films), against a bar of 10% and 69% for predicting no change", "least_change_taken_as_resolved": "17%"}}}, "atoms_in_the_cell": {"Hf": 27, "O": 63, "Sr": 9}, "density_g_per_cm3": 8.098, "youngs_modulus_gpa": 120.283, "mean_coordination": 6.417, "mean_bond_length_angstrom": 2.229, "formation_energy_ev_per_atom": -3.649, "static_dielectric_constant": 15.664, "refractive_index": 1.988, "tauc_gap_ev": 5.461, "bulk_modulus_gpa": 112.242, "shear_modulus_gpa": 45.514, "electronic_dielectric_constant": 3.843, "hse06_gap_between_levels_at_gamma_ev": 4.901, "failures": [], "structure_from_the_learned_potential": {"cubic_cell_side_angstrom": 11.091, "positions_angstrom": {"Hf": [[10.587, 10.714, 5.804], [2.665, 1.976, 2.484], [4.741, 6.643, 2.307], [8.896, 8.023, 5.288], [9.349, 9.645, 9.932], [2.823, 3.187, 8.891], [9.398, 4.98, 3.084], [0.623, 0.506, 8.471], [5.903, 2.673, 3.581], [6.405, 2.86, 9.356], [4.495, 0.106, 9.863], [10.417, 1.635, 3.044], [4.47, 3.807, 0.717], [7.345, 10.855, 4.481], [1.212, 4.975, 1.935], [5.066, 8.565, 4.83], [7.633, 0.798, 0.93], [4.805, 2.19, 6.557], [8.5, 5.488, 7.849], [10.126, 6.671, 0.178], [7.717, 8.342, 1.851], [6.646, 8.552, 7.593], [4.587, 9.922, 1.763], [3.373, 4.611, 4.401], [6.683, 5.586, 4.728], [2.702, 0.193, 4.97], [3.313, 9.567, 7.43]], "O": [[4.173, 2.317, 10.255], [10.913, 8.355, 10.317], [6.676, 6.769, 2.847], [1.859, 3.503, 3.554], [0.82, 0.746, 4.444], [6.825, 7.631, 5.506], [3.15, 9.331, 5.232], [1.057, 6.542, 0.702], [1.459, 10.649, 6.672], [2.452, 3.528, 1.02], [7.451, 4.041, 3.526], [2.81, 5.89, 2.849], [5.751, 8.259, 1.062], [2.594, 0.071, 9.04], [5.987, 9.791, 3.322], [2.311, 8.116, 8.211], [6.105, 10.017, 5.892], [4.718, 6.431, 4.557], [5.165, 3.922, 5.229], [10.842, 8.642, 5.404], [3.4, 9.857, 0.144], [0.946, 2.478, 9.065], [4.674, 8.132, 6.807], [3.836, 8.348, 2.901], [0.137, 5.764, 3.449], [6.348, 3.877, 11.066], [5.014, 3.613, 8.072], [5.703, 0.029, 0.45], [10.275, 5.273, 7.165], [8.673, 7.569, 7.305], [8.566, 10.184, 0.908], [8.459, 7.981, 10.976], [9.357, 0.464, 4.24], [2.817, 5.058, 9.211], [4.635, 2.146, 1.914], [8.762, 6.132, 4.603], [3.788, 1.954, 4.395], [9.249, 5.624, 9.855], [6.41, 6.83, 8.533], [10.385, 4.599, 1.198], [10.189, 3.323, 3.944], [6.478, 1.577, 5.347], [6.97, 1.121, 2.846], [8.42, 9.075, 3.59], [3.9, 0.408, 6.555], [9.078, 6.761, 1.909], [4.93, 9.638, 8.747], [3.096, 11.014, 2.84], [10.481, 1.299, 6.999], [0.903, 1.312, 1.772], [7.755, 1.489, 10.17], [8.043, 3.533, 8.522], [4.933, 4.464, 2.692], [2.329, 5.536, 5.712], [8.6, 10.066, 6.026], [7.087, 5.084, 6.531], [7.698, 9.781, 8.839], [10.411, 9.972, 8.061], [5.683, 1.189, 8.341], [4.436, 5.858, 0.474], [10.615, 0.225, 10.195], [2.847, 2.904, 6.899], [9.219, 1.91, 1.48]], "Sr": [[9.909, 2.994, 10.398], [1.649, 7.489, 4.309], [1.114, 10.319, 0.635], [0.087, 7.555, 7.784], [6.756, 6.282, 10.705], [8.055, 0.787, 7.632], [0.458, 3.626, 6.06], [2.837, 7.283, 10.348], [4.336, 5.842, 7.362]]}}, "structure_relaxed_by_dft": {"cubic_cell_side_angstrom": 11.07, "positions_angstrom": {"Hf": [[10.577, 10.686, 5.792], [2.647, 1.976, 2.474], [4.709, 6.616, 2.307], [8.888, 8.006, 5.293], [9.328, 9.615, 9.893], [2.825, 3.18, 8.858], [9.362, 4.973, 3.084], [0.639, 0.488, 8.454], [5.895, 2.673, 3.567], [6.395, 2.867, 9.34], [4.499, 0.105, 9.835], [10.401, 1.634, 3.039], [4.442, 3.797, 0.708], [7.351, 10.831, 4.441], [1.203, 4.99, 1.952], [5.084, 8.531, 4.784], [7.626, 0.802, 0.917], [4.815, 2.182, 6.543], [8.498, 5.487, 7.849], [10.076, 6.656, 0.196], [7.665, 8.349, 1.875], [6.634, 8.545, 7.572], [4.574, 9.899, 1.748], [3.365, 4.563, 4.412], [6.665, 5.577, 4.75], [2.705, 0.204, 4.956], [3.328, 9.56, 7.398]], "O": [[4.16, 2.297, 10.238], [10.879, 8.297, 10.244], [6.613, 6.83, 2.924], [1.823, 3.498, 3.538], [0.823, 0.753, 4.421], [6.83, 7.622, 5.513], [3.17, 9.326, 5.213], [1.034, 6.605, 0.767], [1.476, 10.636, 6.649], [2.427, 3.531, 1.019], [7.421, 4.058, 3.491], [2.798, 5.879, 2.878], [5.704, 8.215, 1.039], [2.619, 0.046, 8.987], [6.054, 9.73, 3.231], [2.349, 8.069, 8.163], [6.099, 10.003, 5.819], [4.689, 6.401, 4.581], [5.18, 3.907, 5.218], [10.838, 8.623, 5.401], [3.373, 9.856, 0.14], [0.96, 2.446, 9.049], [4.687, 8.129, 6.763], [3.834, 8.338, 2.912], [0.125, 5.75, 3.475], [6.328, 3.88, 11.05], [4.975, 3.614, 8.067], [5.699, 0.019, 0.444], [10.274, 5.267, 7.159], [8.665, 7.561, 7.321], [8.564, 10.174, 0.91], [8.437, 7.982, 10.967], [9.352, 0.447, 4.22], [2.774, 5.047, 9.218], [4.625, 2.14, 1.905], [8.736, 6.114, 4.609], [3.77, 2.0, 4.379], [9.193, 5.604, 9.851], [6.382, 6.833, 8.527], [10.367, 4.619, 1.196], [10.14, 3.31, 3.952], [6.479, 1.576, 5.328], [6.959, 1.121, 2.831], [8.459, 9.052, 3.584], [3.925, 0.397, 6.522], [8.983, 6.731, 1.913], [4.957, 9.625, 8.71], [3.129, 10.995, 2.853], [10.469, 1.293, 6.986], [0.904, 1.28, 1.755], [7.736, 1.484, 10.133], [8.03, 3.524, 8.492], [4.901, 4.457, 2.685], [2.32, 5.491, 5.73], [8.588, 10.039, 6.015], [7.06, 5.091, 6.557], [7.691, 9.79, 8.803], [10.413, 9.948, 8.024], [5.674, 1.199, 8.311], [4.404, 5.842, 0.468], [10.604, 0.2, 10.18], [2.836, 2.868, 6.863], [9.2, 1.93, 1.475]], "Sr": [[9.908, 2.983, 10.369], [1.682, 7.453, 4.375], [1.066, 10.235, 0.677], [0.115, 7.529, 7.769], [6.723, 6.289, 10.692], [8.048, 0.817, 7.595], [0.446, 3.602, 6.031], [2.812, 7.291, 10.342], [4.301, 5.864, 7.365]]}}, "run_times": ["melt and quench on the learned potential PET-MAD-S 1.6 (with VASP's single points, to correct its pressure), 6 runs (99 to 101 atoms): 4,610 to 14,285 s each on 4 vCPUs (AMD EPYC, Intel Xeon).", "r²SCAN+rVV10 relaxation in VASP, 6 runs (99 to 101 atoms): 365 to 992 s each on 16 vCPUs (AMD EPYC, Intel Xeon).", "r²SCAN response to a field in VASP, 4 runs (99 to 101 atoms): 982 to 2,547 s each on 16 vCPUs (AMD EPYC, Intel Xeon).", "r²SCAN+rVV10 force constants in VASP, 4 runs (99 to 101 atoms): 506 to 1,277 s each on 16 vCPUs (AMD EPYC, Intel Xeon).", "r²SCAN+rVV10 elastic constants in VASP, 6 runs (99 to 101 atoms): 812 to 1,486 s each on 16 vCPUs (AMD EPYC, Intel Xeon).", "HSE06 levels in VASP, 4 runs (99 to 101 atoms): 282 to 430 s each on 16 vCPUs (AMD EPYC, Intel Xeon).", "r²SCAN optical spectrum in VASP, 4 runs (99 to 101 atoms): 776 to 1,278 s each on 16 vCPUs (AMD EPYC, Intel Xeon)."]}